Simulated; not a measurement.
{"title": "CHF₃ breaking its C–F bond, on bare monoclinic ZrO₂(001)", "sort": "an etchant's dissociation", "process": "chemical etching, by neutral molecules or atoms in a vacuum, with no ions, light or solvent", "equation": "the surface + CHF₃(g) → CF₂ (near the surface, with no covalent bond to it) + F (on 2 Zr) + H (on 1 O)", "notation": "A star marks an atom that is bound to the rest of the solid, a dot a dangling bond, and (g) one molecule or atom in the gas.", "surface": "bare monoclinic ZrO₂(001).", "molecules": ["CHF₃, trifluoromethane"], "series": [{"series": "A molecule breaks one of its bonds on a bare surface (the surface: bare monoclinic ZrO₂(001))", "what_changes": "the etchant", "here": "CHF₃"}, {"series": "A molecule breaks one of its bonds on a bare surface (the etchant: CHF₃)", "what_changes": "the surface and its site", "here": "bare monoclinic ZrO₂(001)"}], "method": {"slab": "The slab was cut from the bulk crystal, with 4 trilayers, of which the lowest is held. Its back is bare and relaxed. For this record DFT relaxed all but the 24 held atoms of the slab's 96 (Zr₃₂O₆₄), in a periodic cell of 10.26 by 10.46 Å at 90° (1.07 nm²) that is 25 Å high.", "dft": "Plane-wave PAW DFT, with a cutoff of 570 eV (around which the plane waves fade out), the Γ point alone, Gaussian smearing of 0.01 eV and a dipole correction. Each gas is one molecule in a box, at the same cutoff. Structures were converged on r²SCAN+rVV10's own forces, to 0.03 eV/Å unless a doubt says otherwise, by our optimiser, in which a learned potential only chooses the next point. Each energy is then a single point with a search for lower electronic states, magnetic ones included. The values in HSE06-D3(BJ), rev-vdW-DF2, RPBE and ωB97M-V are such single points on r²SCAN+rVV10's structures, and not those methods' own minima or saddles. RPBE has no dispersion term, so can put a state that dispersion binds, as it does a large adsorbed molecule, far too high.", "search": "Paths were searched with the potential PET-MAD (PET-MAD-S 1.6, learned from r²SCAN without spin), with D3(BJ) added. From 8 choices of reacting atoms it relaxed 112 poses with the bonds half made, tried to climb from 20 of them to saddles, and drove the bonds from 10 other starts, and found 20 paths, repeats included. 3 of the lowest paths were then tried in DFT. The record gives one that runs downhill from the gas if there is one, and otherwise the lowest, preferring those without side reactions. Each saddle has a negative curvature in DFT, and was followed down on both sides. A lower path, or another reaction altogether, may exist. Any barrier between the gas and the path's start wasn't searched for in DFT. Beside those counts, a second search from 40 new starts, with another learned potential, offered DFT no further path. The lowest product was sought from poses of the whole gas, and then by 653 relaxations in another learned potential, with the fragments set down at random sites or as in like cases' products. DFT relaxed 5 of the forms that those searches gave. The times that are listed leave out those searches' runs on the potentials.", "zero_point_terms": "They are harmonic, from the vibrations of 13 atoms at and around the reacting bonds, with all the others held.", "warnings": "The optimiser's points go through the program's interface for dynamics, which can warn of a trajectory's energy whenever the search jumps to an unrelated structure. A real change of electronic state at a given structure shows against its single point, and is then listed as a doubt."}, "known_errors": ["This sort of step hasn't been checked against measurements. Where 17 saddles from the same search were set against experiments, mostly for small molecules on silicon and metals, r²SCAN+rVV10's energy from the gas was off by 0.38 eV on average (70% of their mean size), and too low in 16.", "In a random 44 steps with a whole barrier, a harder search from another seed moved that by a mean 0.04 eV (3%), and lowered no highest saddle by over 0.05 eV, but in two it found only a barrier 0.3 or 0.5 eV (5 or 48%) higher. Of eight with a partial or stray path, it lowered one by 1.05 eV (75% of those barriers' mean). Of 11 with no barrier, it gave a saddle in one. ", "Energies are electronic ones, extrapolated to no smearing, with no zero-point, thermal or entropy terms and no spin–orbit coupling. They hold for this slab and coverage, and the slab's size wasn't varied for this case.", "The usual search tries only some starts, at nearby pairs of sites, so for a dissociation it can miss a much easier route, such as an attack from another side or by a farther atom."], "doubts": ["Some of these results are doubtful; see the notes after them."], "reacting_bonds": {"mechanism_searched": "One C–F bond parts. The halves were drawn towards open atoms of the surface, but are free to end anywhere, or to part further.", "site_and_mechanism": "with F drawn to Zr and C to O", "bonds_to_break": ["F99–C97"], "pairs_that_the_search_drew_together": ["Zr85–F99", "O93–C97"]}, "outcome": "One saddle was found on the path. At its highest saddle the molecule is also losing an H, so that isn't the saddle of the named bond's plain splitting. The lowest product found with no other bond of the gas parted is CHF₂ (on 1 O and 1 Zr) + F (on 2 Zr).", "values": [{"quantity": "barrier", "definition": "The energy of the saddle less that of the path's start.", "eV": {"r²SCAN+rVV10": 0.74, "HSE06-D3(BJ)": 0.86, "rev-vdW-DF2": 0.71, "RPBE": 0.86, "ωB97M-V": 0.82}, "agreement": "The slab's 4 methods with dispersion span 0.15 eV, or 20% of r²SCAN+rVV10's value.", "zero_point_term_to_add_eV": {"r²SCAN+rVV10": -0.18}}, {"quantity": "saddle's energy from the gas", "definition": "The energy of the saddle less that of the reactants apart. It's negative where the saddle lies below the gas's level.", "eV": {"r²SCAN+rVV10": 0.09, "HSE06-D3(BJ)": 0.37, "rev-vdW-DF2": 0.25, "RPBE": 1.0, "ωB97M-V": 0.17}, "agreement": "The slab's 4 methods with dispersion agree on the sign, and span 0.28 eV. RPBE, without dispersion, has the same sign as r²SCAN+rVV10.", "zero_point_term_to_add_eV": {"r²SCAN+rVV10": -0.15}}, {"quantity": "reverse barrier", "definition": "The energy of the saddle less that of the path's end.", "eV": {"r²SCAN+rVV10": 0.46, "HSE06-D3(BJ)": 0.62, "rev-vdW-DF2": 0.44, "RPBE": 0.59, "ωB97M-V": 0.78}, "agreement": "The slab's 4 methods with dispersion span 0.34 eV, or 74% of r²SCAN+rVV10's value.", "zero_point_term_to_add_eV": {"r²SCAN+rVV10": -0.06}}, {"quantity": "largest rise", "definition": "Each method's own largest rise from one state to a later one, between the reactants and the products, among the states that it calculated. In r²SCAN+rVV10 it's from the path's start to the saddle.", "eV": {"r²SCAN+rVV10": 0.74, "HSE06-D3(BJ)": 0.86, "rev-vdW-DF2": 0.71, "RPBE": 1.0, "ωB97M-V": 0.82}, "agreement": "The slab's 4 methods with dispersion span 0.15 eV, or 20% of r²SCAN+rVV10's value.", "zero_point_term_to_add_eV": {"r²SCAN+rVV10": -0.18}}, {"quantity": "adsorption energy", "definition": "The energy of the path's start less that of the reactants apart. It's negative where the gas binds, before it reacts. Only places near the reacting sites were searched.", "eV": {"r²SCAN+rVV10": -0.65, "HSE06-D3(BJ)": -0.5, "rev-vdW-DF2": -0.45, "RPBE": 0.14, "ωB97M-V": -0.64}, "agreement": "The slab's 4 methods with dispersion agree on the sign, and span 0.20 eV, or 31% of r²SCAN+rVV10's value. RPBE, without dispersion, has the opposite sign to r²SCAN+rVV10.", "zero_point_term_to_add_eV": {"r²SCAN+rVV10": 0.03}}, {"quantity": "reaction energy", "definition": "The energy of the path's end less that of the reactants apart. It's negative where the step releases energy. The product is the minimum in which this path ends, and may not be the lowest.", "eV": {"r²SCAN+rVV10": -0.37, "HSE06-D3(BJ)": -0.25, "rev-vdW-DF2": -0.19, "RPBE": 0.41, "ωB97M-V": -0.61}, "agreement": "The slab's 4 methods with dispersion agree on the sign, and span 0.42 eV, or 114% of r²SCAN+rVV10's value. RPBE, without dispersion, has the opposite sign to r²SCAN+rVV10.", "zero_point_term_to_add_eV": {"r²SCAN+rVV10": -0.09}}, {"quantity": "reaction energy to the lowest product found", "definition": "The energy of the same bond's splitting, to the lowest product of a separate search over sites and conformers, which a learned potential proposed and DFT relaxed. No path to that product was calculated. This case's series take this value. In it C97 is bonded to H98, O92, F101 and F100; F99 is bonded to Zr85 and Zr82. The lowest product also has Zr87–O92 formed, and Zr85–O92 parted, which its energy includes.", "eV": {"r²SCAN+rVV10": -3.45, "HSE06-D3(BJ)": -3.33, "rev-vdW-DF2": -3.02, "RPBE": -2.0, "ωB97M-V": -3.53}, "agreement": "The slab's 4 methods with dispersion agree on the sign, and span 0.51 eV, or 15% of r²SCAN+rVV10's value. RPBE, without dispersion, has the same sign as r²SCAN+rVV10."}], "rate_constants": {"about": "log₁₀ of rates in s⁻¹ over one saddle at one site, by harmonic transition-state theory. Each takes its method's energies, and r²SCAN+rVV10's quantum vibrations of the atoms that the zero-point terms cover, with those under 50 cm⁻¹ raised to that. The spread is that of the methods with dispersion. It isn't the whole error, since tunnelling, other paths, anharmonic motion and the other atoms' entropy are left out. None is given where a barrier is too low for the theory, or from a molecule that the method binds by under 3kT. They haven't been checked against measurements, and aren't rates of growth or etching.", "tables": [{"of": "From the gas over the saddle. It's for a free site and an ideal gas at 1 Torr, and holds while adsorbed molecules mostly desorb again. None is given where they would mostly fill the site.", "rates": [{"celsius": 25, "log10_per_second": {"r²SCAN+rVV10": 1.7, "HSE06-D3(BJ)": -2.9, "rev-vdW-DF2": -1.0, "RPBE": -13.7, "ωB97M-V": 0.4}, "spread_in_decades": 4.6}, {"celsius": 250, "log10_per_second": {"r²SCAN+rVV10": 1.8, "HSE06-D3(BJ)": -0.9, "rev-vdW-DF2": 0.2, "RPBE": -7.0, "ωB97M-V": 1.0}, "spread_in_decades": 2.7}, {"celsius": 600, "log10_per_second": {"r²SCAN+rVV10": 2.1, "HSE06-D3(BJ)": 0.5, "rev-vdW-DF2": 1.2, "RPBE": -3.2, "ωB97M-V": 1.6}, "spread_in_decades": 1.6}]}, {"of": "From the path's start over the saddle. The molecule can desorb instead, so this doesn't rank gases by how readily they react.", "rates": [{"celsius": 25, "log10_per_second": {"r²SCAN+rVV10": 2.5, "HSE06-D3(BJ)": 0.5, "rev-vdW-DF2": 3.2, "RPBE": null, "ωB97M-V": 1.3}, "spread_in_decades": 2.7}, {"celsius": 250, "log10_per_second": {"r²SCAN+rVV10": 6.9, "HSE06-D3(BJ)": 5.7, "rev-vdW-DF2": 7.2, "RPBE": null, "ωB97M-V": 6.2}, "spread_in_decades": 1.5}, {"celsius": 600, "log10_per_second": {"r²SCAN+rVV10": 9.3, "HSE06-D3(BJ)": 8.6, "rev-vdW-DF2": 9.5, "RPBE": null, "ωB97M-V": 8.9}, "spread_in_decades": 0.9}]}, {"of": "Backwards from the path's end over the saddle.", "rates": [{"celsius": 25, "log10_per_second": {"r²SCAN+rVV10": 4.9, "HSE06-D3(BJ)": 2.1, "rev-vdW-DF2": 5.2, "RPBE": 2.6, "ωB97M-V": -0.6}, "spread_in_decades": 5.8}, {"celsius": 250, "log10_per_second": {"r²SCAN+rVV10": 7.7, "HSE06-D3(BJ)": 6.1, "rev-vdW-DF2": 7.9, "RPBE": 6.4, "ωB97M-V": 4.6}, "spread_in_decades": 3.3}, {"celsius": 600, "log10_per_second": {"r²SCAN+rVV10": 9.1, "HSE06-D3(BJ)": 8.2, "rev-vdW-DF2": 9.3, "RPBE": 8.4, "ωB97M-V": 7.3}, "spread_in_decades": 2.0}]}]}, "states": {"about": "All of these are r²SCAN+rVV10's, unless a key names another method. An atom's number is its place in the cell, and a bonded neighbour is any atom within about 1.3 times the sum of the covalent radii, which at a saddle can be a mere contact. Energies count from the surface before the step, with any arriving gas far away. An imaginary wavenumber is from DFT's curvature along a direction that the optimiser's model gave, so its size is a lower limit. Stiff vibrations are the harmonic ones above 1300 cm⁻¹, of the atoms around the reacting bonds alone. A slab's gap and edges are those of the whole thin slab at its k-points, surface states and underside included, so they aren't the material's own. Where a molecule has no bound empty level, its LUMO is a state of its box. The dipole is the whole cell's, and is positive where its positive end is on top.", "in_order": [{"state": "the surface before the step", "is": "a minimum", "bonded_neighbours_Å": {"Zr85": "O77 1.97, O93 1.99, O74 2.07, O92 2.10, O69 2.29", "O93": "Zr85 1.99, Zr81 2.07"}, "bader_charges_e": {"Zr85": 2.61, "O93": -1.27}, "gap_eV": {"r²SCAN+rVV10": 3.98, "HSE06-D3(BJ)": 5.06}, "band_edges_from_the_vacuum_eV": {"r²SCAN+rVV10": {"highest_filled": -7.34, "lowest_empty": -3.36}, "HSE06-D3(BJ)": {"highest_filled": -8.04, "lowest_empty": -2.98}}, "dipole_e_Å": 0.0}, {"state": "the arriving gas", "is": "a molecule of CHF₃", "lengths_Å": {"F99–C97": 1.34}, "stiff_vibrations_per_cm": [1378, 1383, 3103], "bonded_neighbours_Å": {"C97": "H98 1.09, F100 1.34, F99 1.34, F101 1.34", "F99": "C97 1.34"}, "bader_charges_e": {"C97": 1.93, "F99": -0.67}, "homo_lumo_gap_eV": {"r²SCAN+rVV10": 9.86, "HSE06-D3(BJ)": 10.66}}, {"state": "the path's start", "is": "a minimum", "energy_eV": -0.65, "lengths_Å": {"F99–C97": 1.42, "Zr85–F99": 2.45, "O93–C97": 2.93}, "stiff_vibrations_per_cm": [1330, 1348, 3198], "bonded_neighbours_Å": {"Zr85": "O77 1.98, O93 2.02, O74 2.07, O92 2.11, O69 2.29, F99 2.45", "O93": "Zr85 2.02, Zr81 2.06", "C97": "H98 1.08, F100 1.32, F101 1.32, F99 1.42", "F99": "C97 1.42, Zr85 2.45"}, "bader_charges_e": {"Zr85": 2.64, "O93": -1.29, "C97": 1.85, "F99": -0.69, "sum over the atoms from the gas": -0.02}, "gap_eV": {"r²SCAN+rVV10": 3.99, "HSE06-D3(BJ)": 5.07}, "dipole_e_Å": 0.15}, {"state": "the saddle", "is": "a saddle", "energy_eV": 0.09, "lengths_Å": {"F99–C97": 1.89, "Zr85–F99": 2.24, "O93–C97": 3.24}, "imaginary_wavenumber_per_cm": 782, "stiff_vibrations_per_cm": [1322, 1414, 1609], "bonded_neighbours_Å": {"Zr85": "O77 2.01, O93 2.02, O74 2.09, O92 2.13, O69 2.30, F99 2.24", "O93": "Zr85 2.02, Zr81 2.03", "C97": "F101 1.28, F100 1.29, H98 1.30", "F99": "Zr85 2.24, Zr82 2.34"}, "bader_charges_e": {"Zr85": 2.67, "O93": -1.27, "C97": 1.48, "F99": -0.71, "sum over the atoms from the gas": -0.09}, "gap_eV": {"r²SCAN+rVV10": 3.87, "HSE06-D3(BJ)": 5.02}, "dipole_e_Å": 0.31, "other_bonds_since_the_reactants": "Zr82–F99 formed"}, {"state": "the path's end", "is": "a minimum", "energy_eV": -0.37, "lengths_Å": {"F99–C97": 2.57, "Zr85–F99": 2.16, "O93–C97": 3.53}, "stiff_vibrations_per_cm": [3339], "bonded_neighbours_Å": {"Zr85": "O77 2.03, O93 2.03, O74 2.11, O92 2.13, O69 2.30, F99 2.16", "O93": "Zr81 2.02, Zr85 2.03", "C97": "F101 1.29, F100 1.30", "F99": "Zr85 2.16, Zr82 2.16"}, "bader_charges_e": {"Zr85": 2.68, "O93": -1.27, "C97": 1.39, "F99": -0.78, "sum over the atoms from the gas": -0.15}, "gap_eV": {"r²SCAN+rVV10": 3.52, "HSE06-D3(BJ)": 4.79}, "dipole_e_Å": 0.21, "other_bonds_since_the_reactants": "Zr82–F99 and O90–H98 formed, and C97–H98 parted"}]}, "structures": {"about": "Positions in Å of the reacting groups and the atoms that hold them, with the vacuum along +z. The minima and saddles are r²SCAN+rVV10's. The slab is periodic in its plane, so two bonded atoms may be printed a cell apart.", "the path's start": "O69 2.93 1.23 13.38; O74 3.20 -1.30 14.00; O77 5.31 1.52 14.32; Zr81 1.62 2.83 14.89; Zr82 1.64 -2.41 14.92; Zr85 4.04 0.23 15.11; O90 0.41 -1.04 15.76; O92 5.64 -1.03 15.70; O93 2.80 1.55 15.99; C97 2.34 -0.52 18.02; H98 1.60 0.15 17.60; F99 3.06 -1.08 16.94; F100 1.83 -1.55 18.67; F101 3.24 0.08 18.78", "the saddle": "O69 2.91 1.22 13.38; O74 3.25 -1.32 13.90; O77 5.29 1.52 14.34; Zr81 1.61 2.83 14.89; Zr82 1.76 -2.44 14.92; Zr85 4.00 0.20 15.12; O90 0.33 -1.05 15.81; O92 5.66 -1.02 15.67; O93 2.80 1.59 15.97; C97 1.72 -0.76 17.93; H98 0.86 -0.78 16.96; F99 2.91 -1.18 16.52; F100 1.94 -1.82 18.64; F101 2.33 0.24 18.46", "the path's end": "O69 2.89 1.22 13.39; O74 3.29 -1.33 13.82; O77 5.26 1.54 14.34; Zr81 1.60 2.83 14.90; Zr82 1.86 -2.50 14.89; Zr85 3.97 0.18 15.13; O90 0.24 -1.07 15.83; O92 5.66 -1.02 15.64; O93 2.79 1.61 15.97; C97 1.49 -0.56 18.44; H98 0.58 -0.84 16.72; F99 2.82 -1.20 16.33; F100 1.92 -1.60 19.08; F101 2.24 0.42 18.82"}, "notes_on_the_results": {"doubts": ["By the path's end, C97–H98 parted too. The search didn't ask for that, and the energies include it."]}, "run_times": ["search for the step's paths with the learned potential PET-MAD and D3(BJ) (101 atoms): 4,005 s on 16 vCPUs (AMD EPYC).", "starts for a second search with the learned potential PET-MAD and D3(BJ) (101 atoms): 462 s on 8 vCPUs (AMD EPYC).", "searches for saddles and their ends with a learned potential, and not DFT (101 atoms): 125 s on one shared H100.", "r²SCAN+rVV10 relaxation, with the learned potential PET-MAD choosing the steps, 9 runs (96 to 101 atoms): 35 to 195 s each on 16 vCPUs (AMD EPYC, AMD EPYC 9755, Intel Xeon, Intel Xeon 6975P-C).", "r²SCAN+rVV10 single point, with a search for lower electronic states, 12 runs (96 to 101 atoms): 56 to 178 s each on 16 vCPUs (AMD EPYC, AMD EPYC 9755, Intel Xeon, Intel Xeon 6975P-C).", "r²SCAN+rVV10 relaxation of a molecule in the DFT code, with the learned potential PET-MAD choosing the steps (5 atoms): 20 s on 8 vCPUs (AMD EPYC).", "r²SCAN+rVV10 single point of a molecule in the DFT code, with a search for lower electronic states (5 atoms): 22 s on 8 vCPUs (AMD EPYC).", "r²SCAN+rVV10 search for saddles and their ends in the DFT code, with the learned potential PET-MAD choosing the steps (101 atoms): 688 s on 16 vCPUs (AMD EPYC).", "rev-vdW-DF2 single point, with a search for lower electronic states, 2 runs (96 to 101 atoms): 74 to 116 s each on 16 vCPUs (AMD EPYC 9755, Intel Xeon).", "RPBE single point, with a search for lower electronic states, 2 runs (96 to 101 atoms): 31 to 32 s each on 16 vCPUs (AMD EPYC, Intel Xeon 6975P-C).", "HSE06-D3(BJ) single point, with a search for lower electronic states (101 atoms): 16 s on one H100.", "ωB97M-V single point, with a search for lower electronic states (101 atoms): 41 s on one H100.", "rev-vdW-DF2 single point of a molecule in the DFT code, with a search for lower electronic states (5 atoms): 11 s on 8 vCPUs (AMD EPYC).", "RPBE single point of a molecule in the DFT code, with a search for lower electronic states (5 atoms): 7 s on 8 vCPUs (AMD EPYC).", "HSE06-D3(BJ) single point of a molecule in the DFT code, with a search for lower electronic states (5 atoms): 18 s on 8 vCPUs (AMD EPYC).", "ωB97M-V single point of a molecule in the DFT code, with a search for lower electronic states (5 atoms): 46 s on 8 vCPUs (AMD EPYC).", "HSE06-D3(BJ) single point, with a search for lower electronic states (96 atoms): 243 s on 16 vCPUs (AMD EPYC).", "ωB97M-V single point, with a search for lower electronic states (96 atoms): 2,572 s on 16 vCPUs (Intel Xeon).", "rev-vdW-DF2 single points on 3 structures in the DFT code, with a search for lower electronic states (101 atoms): 509 s on 16 vCPUs (Intel Xeon).", "RPBE single points on 3 structures in the DFT code, with a search for lower electronic states (101 atoms): 152 s on 16 vCPUs (Intel Xeon).", "HSE06-D3(BJ) single points on 3 structures in the DFT code, with a search for lower electronic states (101 atoms): 1,255 s on 16 vCPUs (Intel Xeon 6975P-C).", "ωB97M-V single points on 3 structures in the DFT code, with a search for lower electronic states (101 atoms): 7,686 s on 16 vCPUs (Intel Xeon).", "r²SCAN+rVV10 force constants by finite differences in the DFT code, 4 runs (96 to 101 atoms): 517 to 1,070 s each on 16 vCPUs (AMD EPYC 9755).", "r²SCAN+rVV10 force constants by finite differences in the DFT code (5 atoms): 59 s on 8 vCPUs (AMD EPYC)."]}